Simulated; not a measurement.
{"formula": "Pd4AuBi2", "space_group": "C2/m", "property": "relaxed structure and formation energy", "method": {"name": "r²SCAN", "program": "dft", "known_error": "On compounds other than oxides and halides in our tests, it missed measured formation enthalpies by 0.06 eV per atom and volumes by 1.6% on average. Its competing phases and elements may have used any of our builds. Put on one zero, their energies agreed within 0.13 meV per atom in nine of ten, but about one magnetic run in fifty ended in another state."}, "notes": ["A learned potential took the relaxation's first steps, and DFT finished it. No distortion of lower symmetry was looked for, except any that an order of spins or orbitals brings, so the crystal may be unstable against one.", "The values with spin–orbit coupling rest on a further run, with no atom moved. All the others leave it out. In our tests on four compounds of Pb, formation energies lay 0.12 eV per atom below measured enthalpies on average without the coupling, and 0.03 below with it.", "The hull is built from a list of measured and predicted phases of these elements, in the same method. Most of those were relaxed by a learned potential and then loosely by DFT, which in a few left the potential's cell as it was.", "In our tests the cohesive energies of 22 transition metals missed by 0.4 eV per atom on average, and a compound carries its elements' errors in proportion.", "Without spin–orbit coupling, which lowers free atoms of Tl, Pb, Bi and Po, the cohesive energy is too high.", "The states at the Fermi level are averaged over about 0.1 eV.", "A label such as Pd1 counts that element's sites, in the structure's order.", "The formation energy is relative to fcc Pd (ferromagnetic in r²SCAN, unlike the real metal; the moments lower that metal by about 10 meV per Pd atom), fcc Au and rhombohedral Bi.", "Our list of phases has no other structure of this formula, so none was compared."], "structure": {"cell": {"a": 14.279, "b": 6.17, "c": 6.777, "beta": 117.71}, "sites": [["Pd", "4g", 0, 0.2428, 0], ["Pd", "4i", 0.1282, 0, 0.849], ["Pd", "8j", 0.2326, 0.2419, 0.2596], ["Au", "4i", 0.3927, 0, 0.6094], ["Bi", "4i", 0.1019, 0, 0.4032], ["Bi", "4i", 0.3672, 0, 0.1312]], "relaxed_in": "r²SCAN", "before_relaxation": {"source": "a calculated one, made by putting other elements into a structure from the Materials Project or the Crystallography Open Database and relaxing it with the learned potential PET-OMat", "space_group": "C2/m", "cell": {"a": 14.398, "b": 6.175, "c": 6.879, "beta": 117.51}, "sites": [["Pd", "4g", 0, 0.2446, 0], ["Pd", "4i", 0.1317, 0, 0.8613], ["Pd", "8j", 0.2327, 0.2436, 0.265], ["Au", "4i", 0.3939, 0, 0.6083], ["Bi", "4i", 0.1006, 0, 0.4018], ["Bi", "4i", 0.366, 0, 0.128]]}}, "values": {"formation_energy_eV_per_atom": -0.213, "energy_above_hull_meV_per_atom": 23, "cohesive_energy_eV_per_atom": 3.7, "band_gap_eV": 0.0, "states_at_fermi_level_per_eV_per_atom": 0.45, "unenhanced_sommerfeld_coefficient_mJ_per_K2_per_mol_of_atoms": 1.06, "density_g_per_cm3": 13.08, "volume_Å3_per_atom": 18.88, "magnetic_order": "none", "formation_energy_with_spin_orbit_eV_per_atom": -0.15, "band_gap_with_spin_orbit_eV": 0.0, "states_at_fermi_level_with_spin_orbit_per_eV_per_atom": 0.48, "dimensions_of_bonding": 3, "is_polar": false, "nearest_neighbours_Å": {"Pd–Au": 2.83, "Pd–Bi": 2.84}, "neighbours": {"Pd1": "2 Au at 2.85 Å, 4 Bi (2 at 2.85 and 2 at 2.91 Å) and 6 Pd at 2.90 to 3.17 Å [cuboctahedron]", "Pd2": "5 Bi at 2.87 to 3.09 Å and 6 Pd (2 at 2.89 and 4 at 2.90 Å)", "Pd3": "2 Au at 2.83 Å, 4 Bi at 2.84 to 2.89 Å and 6 Pd at 2.89 to 3.18 Å [anticuboctahedron]", "Au": "6 Pd (4 at 2.83 and 2 at 2.85 Å) and 4 Bi (1 at 3.04 and 3 at 3.09 Å)", "Bi1": "8 Pd at 2.85 to 2.91 Å and 2 Au at 3.09 Å", "Bi2": "9 Pd at 2.84 to 3.09 Å and 2 Au at 3.04 and 3.09 Å"}, "shortest_distances_of_other_pairs_Å": {"Bi–Bi": 3.71, "Au–Au": 3.98}, "lowest_mixture_of_other_formulas": [{"formula": "Pd5Bi2", "space_group": "C2/m", "share_of_atoms": 0.542, "formation_energy_eV_per_atom": -0.256, "structure_is_from": "the Materials Project"}, {"formula": "PdBi", "space_group": "P6_3/mmc", "share_of_atoms": 0.262, "formation_energy_eV_per_atom": -0.298, "structure_is_from": "the Materials Project"}, {"formula": "Pd3Au8", "space_group": "C2/m", "share_of_atoms": 0.196, "formation_energy_eV_per_atom": -0.099, "structure_is_from": "Alexandria"}], "energy_above_that_mixture_meV_per_atom": 23}, "notes_on_the_results": {"notes": ["No lower state came from starting with parallel spins."]}, "run_times": {"relaxation_and_ground_state": ["r²SCAN single point, 2 runs (14 atoms): 29 s (32 k-points, spin-polarised) and 30 s (128 k-points, light settings) on 4 vCPUs (Intel Xeon).", "r²SCAN single point, 3 runs (14 atoms): from 16 s (128 k-points, spin-polarised, light settings) to 21 s (320 k-points) on 16 vCPUs (Intel Xeon), summing to 53 s.", "r²SCAN relaxation, 2 runs (14 atoms): 16 s (147 k-points, 7 steps) and 56 s (320 k-points, 5 steps) on 16 vCPUs.", "r²SCAN single point with band energies (14 atoms, 200 k-points, bands at 242 k-points): 25 s on 16 vCPUs (Intel Xeon).", "r²SCAN single point with density of states (14 atoms, 75 k-points, 600-point k-mesh for the density of states): 26 s on 16 vCPUs (Intel Xeon).", "r²SCAN+SOC single point with density of states (14 atoms, 75 k-points, 600-point k-mesh for the density of states): 46 s on 16 vCPUs (AMD EPYC).", "Together these used 63 vCPU-minutes."]}}